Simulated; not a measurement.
{"material": "ZrO2 with Sc on 3.12% of the cation sites and V on 3.12% of the cation sites, stress-free", "wanted": "its permittivity, stiffness and piezoelectric constants", "series": ["ZrO2 with 1 Sc on cation sites and 1 X on cation sites, in a cell of 32 formula units, stress-free: the element X changes", "Fluorite oxides with 1 Sc on cation sites and 1 V on cation sites, in a cell of 32 formula units, stress-free: the host changes", "ZrO2 with 1 X on cation sites and 1 V on cation sites, in a cell of 32 formula units, stress-free: the element X changes", "ZrO2 with n Sc on cation sites and n V on cation sites, in a cell of 32 formula units, stress-free: the number n changes"], "method": "Plane-wave PAW DFT in our DFT code, at 0 K, in a neutral periodic cell of 32 formula units, Zr30ScVO64, with a smooth cutoff centred at 570 eV (510 in HSE06). Structures were searched with the learned potential PET-MAD, and relaxed on the forces of r²SCAN+rVV10. The cations are in one fixed quasi-random arrangement. The search for the tetragonal phase leans against forms in which Hf and Zr lose their eighth bond, so such a form can lie lower. The cell's edges are relaxed and its angles held, but for the monoclinic one. Values in r²SCAN, PBEsol, LDA and HSE06 are each relaxed again in that functional, on its own lattice. Gaps are between the last filled and the first empty level on four k-points that include Γ, after a search for lower electronic states. Optical permittivities and Born charges are by perturbation theory, on k-points that our DFT code refines. The ions' harmonic response, the stiffness and the Berry phases are by finite differences on the k-point (¼, ¼, ¼), and in HSE06 on those four points.", "definitions": "Permittivities are relative and at fixed strain, stiffnesses are at fixed field, and piezoelectric constants are the proper ones. All are those of one domain, with no part from moving walls, hopping defects or a change of phase. Axes 1, 2 and 3 are x, y and z, which lie along or near each cell's a, b and c. In the polar phase a is the long axis, and c points along the polarisation as counted from the fluorite structure. The tetragonal phase has a cell like the fluorite's, and its fourfold axis is that of its largest shift, which is usually a. d33f is along c, with the plane across it clamped. A mean is a third of the trace. The effective polar frequency is that at which one vibration with all the Born charges' strength would give the ions' part of the permittivity. The shifts are means along axis 3, for a field or a strain along it, and linearity is tested only there. Coordinations are Hoppe's effective ones.", "known_errors": ["Mean errors of r²SCAN+rVV10 against measurements at room temperature, with marks that were set beforehand: monoclinic and polar fluorites' static permittivity, 17% on 4 values (mark 25%); bulk yttria-stabilised zirconia's static permittivity, 21% on 4 values (mark 20%) and 44% on 1 change with doping, which misses; doped tetragonal and cubic films' static permittivity, 41% on 6 values (mark 25%), which misses; yttria-stabilised zirconia's optical permittivity, 9% on 1 value (mark 10%).", "For HfO2 and its alloys alone, the sizes were off by these amounts: static permittivity −31 to +145% (8 values).", "For ZrO2 and its alloys alone, the sizes were off by these amounts: static permittivity −11 to +27% (6 values); optical permittivity +9% (1 value).", "Laboratories differ by up to about half on these permittivities. Stiffnesses, piezoelectric constants, strained films and uncompensated vacancies weren't checked against measurements.", "Against denser k-meshes, in one or two doped cells, the semilocal permittivities, stiffnesses and e33 moved by 0.2% at most, and the shears' e by under 2%, but the one k-point splits tetragonal HfO2's two equal principal values by up to 6%.", "In 16 polar cells VASP, along our DFT code's patterns of shifts, differed on average by 2.9% in the ions' part of ε33, 3.7% in e33 and 0.6% in C33.", "In 3 doped hafnias, the standard deviation between two or three quasi-random arrangements was 0 to 2% in the monoclinic phase's mean static permittivity, 1 to 5% in the polar one's, 18 to 39% in the tetragonal one's and 7 to 43% in e33.", "In 5 doped zirconias, the standard deviation between two or three quasi-random arrangements was 0 to 1% in the monoclinic phase's mean static permittivity, 1 to 10% in the polar one's, 2 to 7% in the tetragonal one's and 3 to 32% in e33."], "phases": {"polar orthorhombic (Pca2₁)": {"mean_static_permittivity": {"r²SCAN+rVV10": 27.6, "r²SCAN": 28.2, "PBEsol": 29.6, "LDA": 27.5, "HSE06": 27.0}, "static_permittivity_11_22_33": {"r²SCAN+rVV10": [23.6, 29.3, 29.8], "r²SCAN": [23.3, 30.5, 30.6], "PBEsol": [26.5, 31.3, 31.2], "LDA": [24.9, 28.8, 28.8], "HSE06": [22.1, 29.3, 29.5]}, "mean_optical_permittivity": {"r²SCAN+rVV10": 5.14, "r²SCAN": 5.11, "PBEsol": 5.63, "LDA": 5.63, "HSE06": 4.72}, "e33_C_per_m2": {"r²SCAN+rVV10": -1.74, "r²SCAN": -1.59, "PBEsol": -1.64, "LDA": -1.85, "HSE06": -1.51}, "e31_C_per_m2": {"r²SCAN+rVV10": -2.2, "r²SCAN": -2.4, "PBEsol": -2.19, "LDA": -1.76, "HSE06": -2.45}, "e32_C_per_m2": {"r²SCAN+rVV10": -2.09, "r²SCAN": -2.02, "PBEsol": -2.04, "LDA": -1.99, "HSE06": -1.88}, "e15_C_per_m2": {"r²SCAN+rVV10": -0.39, "r²SCAN": -0.46, "PBEsol": -0.38, "LDA": -0.22, "HSE06": -0.51}, "e24_C_per_m2": {"r²SCAN+rVV10": 0.72, "r²SCAN": 0.72, "PBEsol": 0.77, "LDA": 0.75, "HSE06": 0.63}, "d33_pm_per_V": {"r²SCAN+rVV10": -2.4, "r²SCAN": -1.9, "PBEsol": -2.1, "LDA": -3.1, "HSE06": -1.7}, "d31_pm_per_V": {"r²SCAN+rVV10": -4.8, "r²SCAN": -6.4, "PBEsol": -5.0, "LDA": -2.6, "HSE06": -7.1}, "d32_pm_per_V": {"r²SCAN+rVV10": -3.3, "r²SCAN": -2.9, "PBEsol": -3.3, "LDA": -3.3, "HSE06": -2.3}, "d15_pm_per_V": {"r²SCAN+rVV10": -5.1, "r²SCAN": -6.9, "PBEsol": -5.2, "LDA": -2.7, "HSE06": -8.0}, "d24_pm_per_V": {"r²SCAN+rVV10": 8.9, "r²SCAN": 9.1, "PBEsol": 10.3, "LDA": 9.4, "HSE06": 7.6}, "d33f_pm_per_V": {"r²SCAN+rVV10": -4.73, "r²SCAN": -4.3, "PBEsol": -4.59, "LDA": -5.06, "HSE06": -3.98}, "C11_C22_C33_GPa": {"r²SCAN+rVV10": [329, 372, 369], "r²SCAN": [304, 372, 371], "PBEsol": [320, 359, 356], "LDA": [362, 375, 366], "HSE06": [296, 385, 384]}, "C23_C13_C12_GPa": {"r²SCAN+rVV10": [122, 97, 125], "r²SCAN": [123, 89, 116], "PBEsol": [121, 100, 124], "LDA": [126, 115, 143], "HSE06": [126, 84, 114]}, "C44_C55_C66_GPa": {"r²SCAN+rVV10": [81, 77, 113], "r²SCAN": [79, 69, 106], "PBEsol": [76, 74, 107], "LDA": [81, 83, 118], "HSE06": [81, 65, 104]}, "Hill_bulk_and_shear_moduli_GPa": {"r²SCAN+rVV10": [195, 100], "r²SCAN": [188, 96], "PBEsol": [191, 95], "LDA": [208, 102], "HSE06": [188, 96]}, "gap_eV": {"r²SCAN+rVV10": 2.03, "r²SCAN": 2.11, "PBEsol": 1.74, "LDA": 1.67, "HSE06": 3.48}, "lattice_constants_A": {"r²SCAN+rVV10": [5.282, 5.051, 5.078], "r²SCAN": [5.301, 5.062, 5.092], "PBEsol": [5.265, 5.04, 5.065], "LDA": [5.217, 5.005, 5.025], "HSE06": [5.287, 5.048, 5.078]}, "what_explains_them_in_r²SCAN+rVV10": {"volume_per_cation_site_A3": 33.86, "density_g_per_cm3": 5.91, "by_element": {"Sc": {"coordination": 6.6, "bond_A": 2.158, "bader_charge_e": 2.14, "mean_born_charge_e": 4.11, "shift_against_O_pm_per_MV_per_cm": 1.04, "shift_against_O_pm_per_percent_of_strain": -1.36}, "Zr": {"coordination": 6.6, "bond_A": 2.14, "bader_charge_e": 2.69, "mean_born_charge_e": 5.39, "shift_against_O_pm_per_MV_per_cm": 1.0, "shift_against_O_pm_per_percent_of_strain": -1.24}, "V": {"coordination": 4.8, "bond_A": 1.846, "bader_charge_e": 2.36, "mean_born_charge_e": 5.73, "shift_against_O_pm_per_MV_per_cm": 0.86, "shift_against_O_pm_per_percent_of_strain": -1.13}, "O": {"coordination": 3.3, "bond_A": 2.125, "bader_charge_e": -1.33, "mean_born_charge_e": -2.68}}, "largest_shear_stress_that_the_held_shape_leaves_GPa": 0.7, "anions'_mean_polar_shift_A": 0.265, "effective_polar_frequency_per_cm": 292, "ions'_part_of_the_permittivity_33": {"linear": 24.7, "between fields of ±1 MV/cm": 24.7}, "with_the_ions_clamped": {"e33_C_per_m2": 0.65, "C33_GPa": 426}, "ions'_part_of_e33_C_per_m2": {"linear": -2.39, "between strains of ±0.5%": -2.39}}}, "tetragonal (P4₂/nmc)": {"mean_static_permittivity": {"r²SCAN+rVV10": 42.4, "r²SCAN": 48.1, "PBEsol": 45.2, "LDA": 35.9, "HSE06": 45.6}, "static_permittivity's_principal_values": {"r²SCAN+rVV10": [20.0, 52.9, 54.2], "r²SCAN": [19.8, 61.0, 63.6], "PBEsol": [21.8, 56.4, 57.5], "LDA": [23.6, 41.5, 42.7], "HSE06": [20.3, 56.8, 59.7]}, "mean_optical_permittivity": {"r²SCAN+rVV10": 5.14, "r²SCAN": 5.11, "PBEsol": 5.63, "LDA": 5.65, "HSE06": 4.75}, "Hill_bulk_and_shear_moduli_GPa": {"r²SCAN+rVV10": [190, 67]}, "gap_eV": {"r²SCAN+rVV10": 2.92, "r²SCAN": 2.93, "PBEsol": 2.6, "LDA": 2.61, "HSE06": 4.3}, "lattice_constants_A": {"r²SCAN+rVV10": [5.191, 5.081, 5.079], "r²SCAN": [5.219, 5.091, 5.089], "PBEsol": [5.168, 5.069, 5.068], "LDA": [5.092, 5.033, 5.033], "HSE06": [5.195, 5.075, 5.073]}, "share_of_Hf_and_Zr_with_eight_bonds_of_those_that_vacancies_allow": {"r²SCAN+rVV10": 1.0, "r²SCAN": 1.0, "PBEsol": 1.0, "LDA": 1.0, "HSE06": 1.0}, "what_explains_them_in_r²SCAN+rVV10": {"volume_per_cation_site_A3": 33.49, "density_g_per_cm3": 5.975, "by_element": {"Sc": {"coordination": 6.7, "bond_A": 2.176, "bader_charge_e": 2.14, "mean_born_charge_e": 4.11, "shift_against_O_pm_per_MV_per_cm": 2.33}, "Zr": {"coordination": 6.7, "bond_A": 2.152, "bader_charge_e": 2.7, "mean_born_charge_e": 5.47, "shift_against_O_pm_per_MV_per_cm": 1.96}, "V": {"coordination": 4.0, "bond_A": 1.741, "bader_charge_e": 2.32, "mean_born_charge_e": 4.85, "shift_against_O_pm_per_MV_per_cm": 0.35}, "O": {"coordination": 3.2, "bond_A": 2.125, "bader_charge_e": -1.33, "mean_born_charge_e": -2.7}}, "anions'_mean_tetragonal_shift_along_a_b_c_A": [0.26, 0.05, 0.06], "effective_polar_frequency_per_cm": 227, "ions'_part_of_the_permittivity_33": {"linear": 48.8, "between fields of ±1 MV/cm": 48.8}}}, "monoclinic (P2₁/c)": {"mean_static_permittivity": {"r²SCAN+rVV10": 20.9, "r²SCAN": 21.2, "PBEsol": 22.1, "LDA": 20.7, "HSE06": 20.4}, "static_permittivity's_principal_values": {"r²SCAN+rVV10": [16.6, 22.0, 24.0], "r²SCAN": [17.0, 22.0, 24.5], "PBEsol": [17.5, 23.2, 25.6], "LDA": [16.5, 21.9, 23.9], "HSE06": [16.6, 21.0, 23.7]}, "mean_optical_permittivity": {"r²SCAN+rVV10": 4.98, "r²SCAN": 4.93, "PBEsol": 5.42, "LDA": 5.46, "HSE06": 4.56}, "Hill_bulk_and_shear_moduli_GPa": {"r²SCAN+rVV10": [167, 83]}, "gap_eV": {"r²SCAN+rVV10": 2.06, "r²SCAN": 2.12, "PBEsol": 1.76, "LDA": 1.67, "HSE06": 3.45}, "lattice_constants_A": {"r²SCAN+rVV10": [5.315, 5.125, 5.201], "r²SCAN": [5.352, 5.148, 5.194], "PBEsol": [5.307, 5.12, 5.188], "LDA": [5.232, 5.071, 5.167], "HSE06": [5.34, 5.142, 5.171]}, "what_explains_them_in_r²SCAN+rVV10": {"angles_deg": [90.0, 90.0, 99.1], "volume_per_cation_site_A3": 34.97, "density_g_per_cm3": 5.723, "by_element": {"Sc": {"coordination": 6.5, "bond_A": 2.149, "bader_charge_e": 2.13, "mean_born_charge_e": 4.04, "shift_against_O_pm_per_MV_per_cm": 0.6}, "Zr": {"coordination": 6.6, "bond_A": 2.137, "bader_charge_e": 2.68, "mean_born_charge_e": 5.32, "shift_against_O_pm_per_MV_per_cm": 0.6}, "V": {"coordination": 4.4, "bond_A": 1.829, "bader_charge_e": 2.36, "mean_born_charge_e": 5.61, "shift_against_O_pm_per_MV_per_cm": 0.91}, "O": {"coordination": 3.3, "bond_A": 2.123, "bader_charge_e": -1.33, "mean_born_charge_e": -2.65}}, "largest_shear_stress_that_the_held_shape_leaves_GPa": 0.9, "effective_polar_frequency_per_cm": 341, "ions'_part_of_the_permittivity_33": {"linear": 16.9, "between fields of ±1 MV/cm": 16.9}}}}, "changes": {"from": "ZrO2, stress-free", "the polar phase's mean static permittivity": {"r²SCAN+rVV10": 2.6, "r²SCAN": 2.4, "PBEsol": 3.2, "LDA": 3.0, "HSE06": 2.2, "methods_agree_on_the_sign": "yes"}, "the polar phase's e33, in C/m²": {"r²SCAN+rVV10": -0.08, "r²SCAN": -0.11, "PBEsol": -0.08, "LDA": -0.07, "HSE06": -0.1, "methods_agree_on_the_sign": "yes"}, "the polar phase's d33 with its plane clamped, in pm/V": {"r²SCAN+rVV10": -0.3, "r²SCAN": -0.4, "PBEsol": -0.3, "LDA": -0.3, "HSE06": -0.42, "methods_agree_on_the_sign": "yes"}, "the tetragonal phase's mean static permittivity": {"r²SCAN+rVV10": -6.3, "r²SCAN": -8.7, "PBEsol": -6.3, "LDA": -4.3, "HSE06": -6.7, "methods_agree_on_the_sign": "yes"}, "the monoclinic phase's mean static permittivity": {"r²SCAN+rVV10": 1.1, "r²SCAN": 1.1, "PBEsol": 1.5, "LDA": 1.2, "HSE06": 1.2, "methods_agree_on_the_sign": "yes"}}, "r²SCAN+rVV10_structure_of_the_polar_phase": {"cell_A": [[10.564, 0.0, 0.0], [0.0, 10.102, 0.0], [0.0, 0.0, 10.155]], "fractional_positions": {"Sc": "0.9823 0.9916 0.9999", "Zr": "0.9840 0.9910 0.4999; 0.0172 0.7610 0.7514; 0.0137 0.7602 0.2484; 0.9811 0.4917 0.9949; 0.9916 0.4901 0.4965; 0.0129 0.2536 0.7463; 0.0151 0.2552 0.2448; 0.7671 0.9885 0.7535; 0.7656 0.9969 0.2479; 0.7384 0.7595 0.0083; 0.7338 0.7631 0.4985; 0.7662 0.4911 0.2510; 0.7303 0.2580 0.9992; 0.7392 0.2618 0.5071; 0.4867 0.9895 0.0006; 0.4860 0.9956 0.5013; 0.5086 0.7557 0.7458; 0.5149 0.7575 0.2507; 0.4818 0.4887 0.0039; 0.4845 0.4946 0.5016; 0.5125 0.2561 0.7547; 0.5173 0.2588 0.2559; 0.2632 0.9898 0.7539; 0.2647 0.9905 0.2486; 0.2324 0.7587 0.0016; 0.2336 0.7585 0.4985; 0.2631 0.4902 0.7503; 0.2641 0.4896 0.2492; 0.2303 0.2542 0.0008; 0.2374 0.2559 0.4989", "V": "0.7805 0.5029 0.7364", "O": "0.8638 0.8474 0.8726; 0.8842 0.8539 0.6233; 0.8639 0.8588 0.3745; 0.8810 0.8535 0.1257; 0.9328 0.5852 0.8082; 0.8163 0.5880 0.5819; 0.9313 0.5934 0.3253; 0.8169 0.5898 0.0720; 0.8436 0.3716 0.8599; 0.8928 0.3588 0.6192; 0.8659 0.3564 0.3717; 0.8844 0.3547 0.1168; 0.9292 0.0928 0.8229; 0.8193 0.0922 0.5762; 0.9333 0.0914 0.3233; 0.8162 0.0918 0.0736; 0.6158 0.8737 0.8744; 0.6349 0.8950 0.6252; 0.6147 0.8926 0.3760; 0.6345 0.8922 0.1260; 0.6914 0.6207 0.8103; 0.5681 0.6617 0.5687; 0.6835 0.6584 0.3227; 0.5695 0.6565 0.0708; 0.5942 0.3713 0.8927; 0.6537 0.3995 0.6477; 0.6179 0.3952 0.3864; 0.6342 0.3919 0.1333; 0.6772 0.1471 0.8282; 0.5695 0.1652 0.5725; 0.6835 0.1601 0.3283; 0.5680 0.1533 0.0811; 0.3642 0.8528 0.8745; 0.3849 0.8571 0.6250; 0.3651 0.8566 0.3750; 0.3868 0.8552 0.1246; 0.4358 0.5888 0.8215; 0.3184 0.5942 0.5738; 0.4328 0.5900 0.3222; 0.3150 0.5907 0.0729; 0.3541 0.3574 0.8748; 0.3909 0.3594 0.6257; 0.3664 0.3575 0.3766; 0.3833 0.3523 0.1270; 0.4324 0.0873 0.8237; 0.3194 0.0916 0.5742; 0.4324 0.0915 0.3244; 0.3182 0.0869 0.0689; 0.1157 0.8933 0.8756; 0.1343 0.8927 0.6251; 0.1143 0.8931 0.3752; 0.1363 0.8884 0.1278; 0.1802 0.6556 0.8234; 0.0668 0.6586 0.5711; 0.1813 0.6568 0.3217; 0.0627 0.6575 0.0683; 0.1052 0.3879 0.8720; 0.1403 0.3919 0.6217; 0.1160 0.3911 0.3719; 0.1331 0.3948 0.1219; 0.1821 0.1581 0.8186; 0.0690 0.1576 0.5697; 0.1843 0.1585 0.3202; 0.0687 0.1558 0.0732"}}, "run_times": ["one phase's search with PET-MAD, and its r²SCAN+rVV10 relaxations in our DFT code, 6 runs (96 atoms): 138 to 633 s each on 8 vCPUs (AMD EPYC, Intel Xeon).", "r²SCAN+rVV10 relaxations and responses to fields and strains, for 3 phases, in our DFT code (96 atoms): 4,956 s on 16 vCPUs (Intel Xeon).", "the phases relaxed again in r²SCAN, in our DFT code, with steps from PET-MAD (96 atoms): 118 s on 8 vCPUs (AMD EPYC).", "r²SCAN relaxations and responses to fields and strains, for 3 phases, in our DFT code (96 atoms): 1,894 s on 16 vCPUs (Intel Xeon).", "the phases relaxed again in PBEsol, in our DFT code, with steps from PET-MAD (96 atoms): 107 s on 8 vCPUs (AMD EPYC).", "PBEsol relaxations and responses to fields and strains, for 3 phases, in our DFT code (96 atoms): 1,800 s on 16 vCPUs (Intel Xeon).", "the phases relaxed again in LDA, in our DFT code, with steps from PET-MAD (96 atoms): 257 s on 8 vCPUs (Intel Xeon).", "LDA relaxations and responses to fields and strains, for 3 phases, in our DFT code (96 atoms): 1,912 s on 16 vCPUs (Intel Xeon).", "HSE06 relaxations and responses to fields and strains, for 3 phases, in our DFT code (96 atoms): 12,444 s on 16 vCPUs (AMD EPYC)."]}